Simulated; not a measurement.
{"material": "amorphous In₇₇Ga₁₄Zr₉ oxide", "family": "amorphous oxide semiconductors", "design": {"base": "In", "second": "Zr", "second_percent": 9, "third": "Ga", "third_percent": 14, "fourth": null, "fourth_percent": 0}, "nominal_atomic_percent": {"Ga": 5.5, "In": 30.26, "O": 60.71, "Zr": 3.54}, "method": "One cell of this glass, which learned potentials quenched from the melt and DFT then relaxed. One cell's values scatter about the glass's. Springs kept the hot anions from pairing. So fast a quench leaves more disorder than a real glass has, and the composition may really crystallise or unmix. VASP then calculated the cells in r²SCAN+rVV10 at one k-point, without spin. A cell counts as relaxed if no force is over 0.15 eV/Å. A learned potential proposes how the ions follow a strain or a field, and directions in which it slides are pinned. That can leave one cell's modulus a fifth too high. The moduli are Voigt's averages, an upper bound. Neighbours are counted within 1.32 times the cation's usual distance to its three nearest anions, and their means are over the cations. The mean bond length averages each kind of bond's median. The formation energy is from the elements' crystals and molecules, whose runs had their own cutoff and k-meshes, with no correction. The electrons' responses are plain r²SCAN's. ε∞ is from our DFT code, by perturbation theory on a 3×3×3 mesh, with the cells as VASP had relaxed them. The ions' part of κ is VASP's, with Born charges from a finite field at one k-point. The spectrum is VASP's, of independent electrons on a 3×3×3 mesh, with the empty bands raised by HSE06's shift. Tauc's line is fitted where α is 30,000 to 200,000 per cm, and no gap is given where it ends well below the cells' lowest transitions. The index is at 633 nm, from our DFT code's ε∞, with that spectrum's dispersion.", "check_against_measurements": {"summary": "Against measurements on dense films and bulk glasses of oxides and oxynitrides, this method's mean error, and its root-mean-square error in a change, were: density 1% low and 5% (45 cases); Young's modulus 18% low and 21% (29 cases); index 1% high and 3% (34 cases); dielectric constant κ 3% low and 37% (76 cases); Tauc gap 13% low and 23% (31 cases, and 1 with no value). Over amorphous materials of all sorts, they were 1% high and 2% for 50 bond lengths, and 1% high and 13% for 53 coordination numbers. No formation energy or thermal conductivity was compared. Those cases had ε∞ from VASP's finite field at one k-point, so the index and κ with our DFT code's ε∞ haven't been compared with measurements.", "properties": {"density": {"bar": "met", "least_change_taken_as_resolved": "12%"}, "Young's modulus": {"bar": "missed, with an error in a change of 21% (23% among films), against a bar of 11% and 64% for predicting no change", "least_change_taken_as_resolved": "26%"}, "refractive index": {"bar": "missed, with an error in a change of 4.1% among films, against a bar of 3.5% and 19% for predicting no change", "least_change_taken_as_resolved": "7%"}, "dielectric constant κ": {"bar": "missed, with an error in a change of 37% (45% among films), against a bar of 15% and 90% for predicting no change", "least_change_taken_as_resolved": "57%"}, "mean bond length": {"bar": "missed, with an error in a change of 2.7% among films, against a bar of 2% and 22% for predicting no change", "least_change_taken_as_resolved": "4%"}, "mean coordination number": {"bar": "missed, with an error in a change of 13% (15% among films), against a bar of 10% and 69% for predicting no change", "least_change_taken_as_resolved": "17%"}}}, "atoms_in_the_cell": {"Ga": 5, "In": 31, "O": 62, "Zr": 4}, "density_g_per_cm3": 6.641, "youngs_modulus_gpa": 126.378, "mean_coordination": 5.575, "mean_bond_length_angstrom": 2.136, "formation_energy_ev_per_atom": -2.031, "static_dielectric_constant": 15.219, "refractive_index": 2.148, "bulk_modulus_gpa": 120.653, "shear_modulus_gpa": 47.675, "electronic_dielectric_constant": 4.398, "hse06_gap_between_levels_at_gamma_ev": 2.701, "failures": [], "structure_from_the_learned_potential": {"cubic_cell_side_angstrom": 10.979, "positions_angstrom": {"Ga": [[2.244, 9.855, 2.943], [8.803, 1.677, 6.29], [3.509, 3.382, 2.435], [10.377, 7.936, 2.818], [9.849, 1.791, 0.8]], "In": [[5.672, 5.536, 5.257], [3.689, 10.197, 0.225], [4.61, 2.436, 10.363], [3.276, 7.832, 5.813], [0.402, 9.733, 0.399], [8.143, 2.586, 9.418], [5.546, 2.365, 7.495], [2.848, 10.308, 8.216], [8.558, 10.34, 2.883], [7.804, 5.872, 2.453], [9.891, 10.421, 8.737], [8.836, 7.715, 10.484], [6.744, 10.736, 10.642], [10.908, 4.728, 9.272], [5.296, 6.068, 0.11], [3.53, 5.254, 7.953], [5.401, 0.402, 2.656], [9.658, 4.877, 5.537], [0.323, 1.846, 3.629], [0.369, 10.075, 5.731], [1.992, 4.313, 4.895], [1.638, 1.821, 10.979], [5.608, 8.02, 8.49], [3.275, 1.313, 5.271], [2.181, 7.028, 10.33], [0.092, 7.511, 7.733], [7.524, 5.702, 8.019], [6.598, 2.648, 4.61], [5.772, 8.45, 2.963], [2.368, 6.821, 2.665], [5.931, 10.208, 6.108]], "O": [[7.996, 1.601, 0.432], [4.988, 7.366, 4.541], [5.194, 0.871, 0.666], [4.096, 6.634, 9.44], [9.375, 1.423, 8.063], [10.461, 1.162, 5.573], [8.793, 7.159, 3.655], [6.568, 4.595, 3.539], [5.463, 6.082, 7.285], [7.806, 6.067, 5.923], [3.481, 6.831, 0.978], [5.034, 3.418, 5.702], [5.204, 9.476, 9.949], [3.129, 0.8, 9.822], [4.324, 9.051, 7.15], [10.058, 9.267, 4.203], [2.966, 5.752, 6.021], [7.238, 9.387, 4.395], [3.129, 3.162, 0.682], [10.692, 8.575, 9.652], [6.321, 1.477, 9.282], [0.312, 6.265, 2.802], [4.246, 3.516, 8.667], [9.676, 3.457, 10.52], [6.914, 6.832, 9.736], [4.195, 0.708, 7.072], [9.183, 6.156, 0.878], [5.129, 2.57, 2.789], [2.251, 9.129, 10.068], [2.067, 2.729, 6.311], [0.357, 2.796, 1.502], [2.318, 8.32, 4.1], [7.016, 1.094, 6.233], [1.141, 8.587, 1.966], [7.072, 8.648, 6.987], [6.792, 9.954, 1.761], [10.013, 0.76, 2.392], [1.174, 2.943, 9.24], [3.169, 4.99, 3.277], [9.554, 8.931, 1.396], [1.656, 8.761, 6.897], [8.718, 3.871, 2.134], [8.471, 3.18, 5.318], [9.779, 9.254, 6.937], [2.44, 2.458, 3.667], [0.896, 0.165, 7.756], [10.485, 3.927, 7.259], [4.053, 9.627, 2.273], [10.335, 6.827, 5.904], [1.505, 6.082, 8.52], [1.959, 0.058, 1.361], [5.991, 4.035, 0.339], [9.472, 6.287, 8.773], [0.808, 5.531, 0.105], [1.683, 0.036, 4.346], [7.287, 3.683, 7.941], [7.315, 1.342, 3.123], [4.778, 0.064, 4.556], [8.246, 9.673, 9.778], [0.068, 3.954, 4.155], [10.725, 0.598, 10.55], [6.33, 7.009, 1.62]], "Zr": [[10.598, 4.817, 1.541], [8.568, 8.079, 5.569], [7.006, 2.939, 1.725], [0.578, 2.199, 7.519]]}}, "structure_relaxed_by_dft": {"cubic_cell_side_angstrom": 10.96, "positions_angstrom": {"Ga": [[2.247, 9.861, 2.951], [8.792, 1.684, 6.274], [3.524, 3.392, 2.421], [10.377, 7.917, 2.821], [9.833, 1.801, 0.784]], "In": [[5.641, 5.517, 5.23], [3.684, 10.171, 0.233], [4.613, 2.419, 10.343], [3.257, 7.815, 5.824], [0.395, 9.732, 0.415], [8.119, 2.581, 9.397], [5.534, 2.351, 7.475], [2.839, 10.301, 8.202], [8.546, 10.313, 2.877], [7.806, 5.838, 2.458], [9.884, 10.404, 8.72], [8.819, 7.691, 10.476], [6.74, 10.704, 10.62], [10.877, 4.726, 9.275], [5.288, 6.043, 0.098], [3.488, 5.221, 7.941], [5.407, 0.38, 2.653], [9.634, 4.875, 5.494], [0.339, 1.817, 3.603], [0.383, 10.063, 5.721], [1.958, 4.333, 4.853], [1.645, 1.829, 10.955], [5.585, 7.995, 8.477], [3.297, 1.377, 5.261], [2.172, 7.026, 10.33], [0.084, 7.499, 7.731], [7.5, 5.695, 7.991], [6.574, 2.625, 4.597], [5.766, 8.408, 2.944], [2.417, 6.845, 2.688], [5.91, 10.185, 6.09]], "O": [[7.975, 1.579, 0.426], [4.936, 7.337, 4.51], [5.182, 0.854, 0.669], [4.074, 6.609, 9.419], [9.357, 1.426, 8.051], [10.446, 1.165, 5.551], [8.792, 7.133, 3.656], [6.551, 4.569, 3.536], [5.419, 6.056, 7.254], [7.782, 6.059, 5.904], [3.503, 6.848, 0.983], [4.975, 3.378, 5.672], [5.199, 9.444, 9.939], [3.128, 0.799, 9.808], [4.317, 9.044, 7.14], [10.039, 9.259, 4.199], [2.909, 5.749, 6.018], [7.209, 9.363, 4.388], [3.136, 3.185, 0.664], [10.682, 8.557, 9.651], [6.31, 1.456, 9.256], [0.361, 6.258, 2.845], [4.231, 3.496, 8.647], [9.644, 3.447, 10.502], [6.898, 6.807, 9.725], [4.168, 0.717, 7.063], [9.2, 6.143, 0.901], [5.133, 2.553, 2.777], [2.245, 9.122, 10.053], [2.047, 2.768, 6.287], [0.374, 2.794, 1.496], [2.292, 8.339, 4.127], [6.999, 1.088, 6.222], [1.153, 8.578, 1.961], [7.048, 8.614, 6.973], [6.791, 9.911, 1.745], [10.005, 0.742, 2.366], [1.176, 2.956, 9.225], [3.204, 5.003, 3.278], [9.539, 8.911, 1.393], [1.652, 8.747, 6.911], [8.715, 3.852, 2.124], [8.443, 3.182, 5.294], [9.76, 9.244, 6.924], [2.438, 2.479, 3.646], [0.889, 0.177, 7.737], [10.441, 3.926, 7.236], [4.051, 9.596, 2.283], [10.317, 6.814, 5.902], [1.485, 6.066, 8.52], [1.961, 0.082, 1.374], [5.991, 4.013, 0.326], [9.441, 6.277, 8.768], [0.829, 5.512, 0.134], [1.692, 0.069, 4.349], [7.249, 3.676, 7.923], [7.32, 1.32, 3.117], [4.766, 0.088, 4.55], [8.232, 9.641, 9.745], [0.045, 3.943, 4.091], [10.714, 0.604, 10.515], [6.331, 6.96, 1.616]], "Zr": [[10.615, 4.809, 1.589], [8.55, 8.068, 5.569], [7.003, 2.918, 1.716], [0.572, 2.217, 7.503]]}}, "run_times": ["r²SCAN response to a field in our DFT code, 4 runs (99 to 102 atoms): 27 to 30 s each on one H100."]}